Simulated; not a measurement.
{"material": "amorphous Si₆₈B₃₂ oxide", "family": "silicate glasses and oxynitrides", "design": {"base": "Si", "second": "B", "second_percent": 32, "third": null, "third_percent": 0, "fourth": null, "fourth_percent": 0, "nitrogen": 0}, "nominal_atomic_percent": {"B": 11.27, "O": 64.79, "Si": 23.94}, "method": "One cell of this glass, which learned potentials quenched from the melt and DFT then relaxed. One cell's values scatter about the glass's. Springs kept the hot anions from pairing. So fast a quench leaves more disorder than a real glass has, and the composition may really crystallise or unmix. VASP then calculated the cells in r²SCAN+rVV10 at one k-point, without spin. A learned potential proposes how the ions follow a strain or a field, and directions in which it slides are pinned. That can leave one cell's modulus a fifth too high. The moduli are Voigt's averages, an upper bound. Neighbours are counted within 1.32 times the cation's usual distance to its three nearest anions, and their means are over the cations. The mean bond length averages each kind of bond's median. The formation energy is from the elements' crystals and molecules, with no correction. The electrons' responses are plain r²SCAN's. The spectrum is of independent electrons on a finer mesh, with the empty bands raised by HSE06's shift. Tauc's line is fitted where α is 30,000 to 200,000 per cm, and no gap is given where it ends well below the cells' lowest transitions. The index is at 633 nm, from ε∞ in a finite field, with that spectrum's dispersion.", "check_against_measurements": {"summary": "Against measurements on dense films and bulk glasses of oxides and oxynitrides, this method's mean error, and its root-mean-square error in a change, were: density 1% low and 5% (45 cases); Young's modulus 18% low and 21% (29 cases); index 1% high and 3% (34 cases); dielectric constant κ 3% low and 37% (76 cases); Tauc gap 13% low and 23% (31 cases, and 1 with no value). Over amorphous materials of all sorts, they were 1% high and 2% for 50 bond lengths, and 1% high and 13% for 53 coordination numbers. No formation energy or thermal conductivity was compared.", "properties": {"density": {"bar": "met", "least_change_taken_as_resolved": "12%"}, "Young's modulus": {"bar": "missed, with an error in a change of 21% (23% among films), against a bar of 11% and 64% for predicting no change", "least_change_taken_as_resolved": "26%"}, "refractive index": {"bar": "missed, with an error in a change of 4.1% among films, against a bar of 3.5% and 19% for predicting no change", "least_change_taken_as_resolved": "7%"}, "dielectric constant κ": {"bar": "missed, with an error in a change of 37% (45% among films), against a bar of 15% and 90% for predicting no change", "least_change_taken_as_resolved": "57%"}, "Tauc gap": {"bar": "missed, with an error in a change of 23%, against a bar of 9% and 39% for predicting no change", "least_change_taken_as_resolved": "26%"}, "mean bond length": {"bar": "missed, with an error in a change of 2.7% among films, against a bar of 2% and 22% for predicting no change", "least_change_taken_as_resolved": "4%"}, "mean coordination number": {"bar": "missed, with an error in a change of 13% (15% among films), against a bar of 10% and 69% for predicting no change", "least_change_taken_as_resolved": "17%"}}}, "atoms_in_the_cell": {"B": 10, "O": 63, "Si": 24}, "density_g_per_cm3": 2.113, "youngs_modulus_gpa": 58.178, "mean_coordination": 3.706, "mean_bond_length_angstrom": 1.561, "formation_energy_ev_per_atom": -2.862, "bulk_modulus_gpa": 30.516, "shear_modulus_gpa": 24.605, "failures": [], "structure_from_the_learned_potential": {"cubic_cell_side_angstrom": 11.228, "positions_angstrom": {"B": [[7.389, 4.188, 11.027], [0.95, 6.716, 4.064], [3.713, 10.735, 0.992], [8.168, 5.563, 9.05], [9.08, 7.728, 9.65], [10.803, 8.352, 5.159], [9.131, 0.025, 6.047], [8.686, 2.681, 8.528], [1.174, 1.587, 8.866], [10.771, 3.212, 9.408]], "O": [[3.685, 7.314, 0.431], [3.005, 2.643, 6.017], [6.636, 5.595, 5.483], [5.653, 10.648, 4.41], [4.437, 10.906, 2.124], [2.351, 1.293, 9.48], [1.879, 2.819, 0.336], [7.844, 6.723, 2.248], [9.728, 1.133, 5.491], [8.948, 6.39, 9.764], [2.188, 9.896, 8.746], [8.039, 10.612, 5.507], [7.937, 11.047, 2.974], [6.383, 3.313, 0.061], [5.572, 2.138, 8.903], [1.129, 1.026, 5.033], [5.492, 6.505, 3.395], [11.223, 4.232, 10.171], [8.231, 4.609, 0.773], [9.614, 8.284, 10.768], [5.674, 6.983, 7.568], [7.487, 4.578, 9.714], [5.587, 2.157, 6.173], [2.579, 0.242, 0.732], [4.088, 1.42, 4.068], [11.084, 3.053, 3.99], [0.213, 10.12, 10.475], [7.017, 4.393, 3.155], [5.667, 4.352, 7.55], [9.627, 10.72, 7.222], [1.002, 5.407, 3.725], [3.083, 0.081, 6.712], [0.083, 1.96, 9.6], [10.953, 7.191, 4.464], [8.868, 10.721, 10.32], [7.142, 8.658, 3.826], [7.768, 2.656, 7.526], [9.882, 10.072, 1.44], [9.825, 3.43, 8.432], [8.51, 2.015, 9.714], [4.74, 4.02, 4.446], [2.646, 8.776, 6.321], [1.07, 1.616, 7.517], [3.527, 6.924, 9.085], [1.407, 7.81, 10.258], [2.061, 7.532, 4.063], [4.532, 9.265, 7.996], [3.006, 10.1, 4.087], [9.779, 8.405, 6.047], [11.208, 8.767, 8.203], [5.889, 8.334, 1.509], [6.607, 0.755, 10.904], [0.492, 9.379, 4.994], [4.154, 9.825, 0.08], [8.888, 1.245, 1.016], [9.591, 4.947, 3.057], [2.133, 5.385, 10.97], [7.946, 5.733, 7.724], [10.512, 0.705, 3.082], [5.656, 8.062, 10.068], [8.717, 8.446, 8.523], [4.268, 1.927, 11.152], [0.32, 4.341, 1.545]], "Si": [[5.918, 5.097, 4.123], [6.146, 2.804, 7.551], [2.094, 1.329, 6.305], [4.388, 2.593, 5.155], [5.71, 2.056, 10.512], [4.848, 7.809, 8.663], [4.263, 11.079, 3.711], [2.086, 8.987, 4.817], [7.198, 10.242, 4.174], [0.965, 9.128, 9.435], [8.218, 0.876, 10.803], [9.787, 9.119, 7.505], [11.106, 4.406, 3.095], [4.894, 8.387, 0.251], [9.299, 0.173, 2.177], [2.713, 1.567, 11.038], [10.919, 1.499, 4.433], [8.191, 5.142, 2.303], [6.468, 5.673, 7.073], [1.094, 4.211, 0.152], [2.673, 6.825, 10.485], [9.969, 9.814, 11.083], [3.127, 9.848, 7.438], [6.57, 7.571, 2.765]]}}, "structure_relaxed_by_dft": {"cubic_cell_side_angstrom": 11.205, "positions_angstrom": {"B": [[7.376, 4.162, 10.997], [0.953, 6.704, 4.066], [3.698, 10.707, 0.989], [8.176, 5.532, 9.02], [9.074, 7.699, 9.64], [10.777, 8.34, 5.168], [9.106, 0.047, 6.058], [8.653, 2.671, 8.505], [1.148, 1.567, 8.853], [10.735, 3.204, 9.383]], "O": [[3.706, 7.291, 0.428], [2.984, 2.653, 6.008], [6.627, 5.579, 5.456], [5.631, 10.643, 4.414], [4.429, 10.884, 2.116], [2.323, 1.274, 9.468], [1.871, 2.812, 0.337], [7.827, 6.709, 2.24], [9.719, 1.146, 5.499], [8.958, 6.356, 9.742], [2.205, 9.876, 8.736], [8.014, 10.62, 5.51], [7.911, 11.025, 2.97], [6.364, 3.292, 0.051], [5.541, 2.117, 8.876], [1.134, 1.012, 5.015], [5.473, 6.505, 3.378], [11.204, 4.221, 10.14], [8.218, 4.587, 0.767], [9.612, 8.26, 10.755], [5.691, 6.973, 7.545], [7.482, 4.55, 9.682], [5.559, 2.15, 6.145], [2.549, 0.227, 0.745], [4.062, 1.434, 4.042], [11.076, 3.048, 3.98], [0.232, 10.107, 10.47], [6.99, 4.381, 3.132], [5.662, 4.342, 7.531], [9.585, 10.718, 7.241], [1.007, 5.402, 3.703], [3.091, 0.096, 6.702], [0.051, 1.941, 9.58], [10.935, 7.167, 4.493], [8.866, 10.694, 10.294], [7.126, 8.648, 3.834], [7.74, 2.62, 7.498], [9.86, 10.05, 1.447], [9.786, 3.431, 8.411], [8.48, 2.015, 9.698], [4.712, 4.025, 4.427], [2.646, 8.765, 6.315], [1.054, 1.604, 7.501], [3.541, 6.925, 9.06], [1.419, 7.796, 10.242], [2.062, 7.526, 4.059], [4.555, 9.261, 7.968], [2.992, 10.093, 4.082], [9.744, 8.415, 6.047], [11.182, 8.766, 8.197], [5.895, 8.342, 1.506], [6.59, 0.727, 10.874], [0.487, 9.371, 4.998], [4.144, 9.805, 0.069], [8.865, 1.244, 1.01], [9.567, 4.929, 3.057], [2.144, 5.367, 10.93], [7.954, 5.7, 7.691], [10.481, 0.702, 3.086], [5.675, 8.056, 10.043], [8.69, 8.425, 8.522], [4.249, 1.892, 11.128], [0.306, 4.341, 1.531]], "Si": [[5.895, 5.093, 4.098], [6.12, 2.786, 7.528], [2.084, 1.328, 6.294], [4.36, 2.6, 5.134], [5.69, 2.028, 10.488], [4.868, 7.804, 8.637], [4.249, 11.068, 3.699], [2.08, 8.979, 4.814], [7.175, 10.235, 4.181], [0.976, 9.116, 9.421], [8.2, 0.864, 10.774], [9.754, 9.115, 7.51], [11.087, 4.4, 3.085], [4.904, 8.379, 0.245], [9.272, 0.174, 2.176], [2.691, 1.547, 11.026], [10.901, 1.498, 4.429], [8.175, 5.127, 2.292], [6.472, 5.658, 7.046], [1.093, 4.206, 0.147], [2.686, 6.81, 10.46], [9.965, 9.792, 11.069], [3.142, 9.839, 7.426], [6.563, 7.569, 2.763]]}}, "run_times": ["melt and quench on the learned potential PET-MAD-S 1.6, 6 runs (97 to 102 atoms): 2,838 to 7,536 s each on 4 vCPUs (AMD EPYC, Intel Xeon).", "r²SCAN+rVV10 relaxation in VASP, 6 runs (97 to 102 atoms): 224 to 1,117 s each on 16 vCPUs (AMD EPYC, Intel Xeon).", "r²SCAN response to a field in VASP, 4 runs (97 to 102 atoms): 716 to 1,279 s each on 16 vCPUs (AMD EPYC, Intel Xeon).", "r²SCAN+rVV10 force constants in VASP, 4 runs (97 to 102 atoms): 377 to 779 s each on 16 vCPUs (AMD EPYC, Intel Xeon).", "r²SCAN+rVV10 elastic constants in VASP, 6 runs (97 to 102 atoms): 709 to 1,104 s each on 16 vCPUs (AMD EPYC, Intel Xeon).", "HSE06 levels in VASP, 4 runs (97 to 102 atoms): 144 to 156 s each on 16 vCPUs (AMD EPYC, Intel Xeon).", "r²SCAN optical spectrum in VASP, 4 runs (97 to 102 atoms): 311 to 654 s each on 16 vCPUs (AMD EPYC, Intel Xeon).", "r²SCAN response to a field in VASP (again, by damped steps, as the Born charges had missed their sum rule) (102 atoms): 1,024 s on 16 vCPUs (Intel Xeon)."]}